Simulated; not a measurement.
{"formula": "NaAc4AuO8", "space_group": "Cmmm", "property": "Mössbauer parameters", "of": {"nucleus": "197Au"}, "method": {"name": "r²SCAN", "program": "dft", "known_error": "Those of linear gold(I) were 11 to 38% too small, and those of square-planar gold(III) up to 1.9 mm/s off, most of all where the measured one is near zero."}, "notes": ["Spin–orbit coupling is left out, which can move the gradients at and beside Au. In our tests it moved some heavy elements' by next to nothing, and Bi's in Bi₂Se₃ by over half.", "The remaining notes are on the crystal's structure and ground state.", "In our tests on compounds of Rh, Ir, Pd, Pt or Au with oxygen or a halogen, the gap in r²SCAN was typically 30 to 50% narrower than HSE06's, which may itself be too wide."], "structure": {"cell": {"a": 5.998, "b": 12.905, "c": 6}, "sites": [["Na", "2a", 0, 0, 0], ["Au", "2c", 0.5, 0, 0.5], ["Ac", "4i", 0, 0.3517, 0], ["Ac", "4j", 0, 0.1495, 0.5], ["O", "8m", 0.25, 0.25, 0.2481], ["O", "8o", 0.2625, 0, 0.2632]], "relaxed_in": "r²SCAN", "starting_structure": "a guess, made by putting other elements into another crystal's structure, and relaxing or resizing it with learned potentials"}, "values": {"sites": {"Au": {"isomer_shift_mm_per_s": null, "quadrupole_splitting_mm_per_s": 2.61, "Vzz_1e21_V_per_m2": 24.6, "asymmetry": 0.01, "Vzz_axis": "along b"}}}, "ground_state": {"method": "r²SCAN", "program": "dft", "energy_above_hull_meV_per_atom": 0, "magnetic_order": "none"}, "notes_on_the_results": {"notes": ["The parameters are for atoms at rest. Velocities are for the γ ray of 77.3 keV. The splitting has the sign of eQVzz, for the ground level's tabulated quadrupole moment Q of +547 mb (Stone, IAEA, INDC(NDS)-0833, 2021).", "At Au the isomer shift comes out as +2.14 mm/s.", "By Löwdin's projections in the DFT code, Au's d orbitals hold 9.00 electrons, and dxy + dx²−y² − (dxz + dyz)/2 − dz² is −0.61, with z along the axis of Vzz. These counts move charge from anions to cations, so they compare only between sites with like neighbours, and to about 0.03 electron. A positive imbalance makes Vzz more positive, but uneven p orbitals, which aren't counted, often outweigh it.", "The isomer shift is against a source in Pt, from the density at the nucleus by a straight line that is fitted to the measured shifts of 12 sites. It misses those by nearly a fifth of their range, so the shift isn't given as a value."]}, "run_times": {"this_property": ["r²SCAN single point with electric field gradients (14 atoms, 162 k-points): 21 s on 4 vCPUs (Intel Xeon).", "r²SCAN single point (14 atoms, 162 k-points): 57 s on 4 vCPUs (Intel Xeon).", "Together these used 5.2 vCPU-minutes."]}}